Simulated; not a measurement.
{"formula": "AgCd2GaSe4", "space_group": "Pmn2_1", "property": "Raman spectrum", "method": {"name": "harmonic modes at Γ, from force constants by displacements in r²SCAN+rVV10, and Born charges and Raman tensors by perturbation theory in r²SCAN, with Placzek's formula for a powder's areas at 532 nm and 300 K, off resonance", "program": "The DFT code, with our own scripts for the modes, their symmetries and their areas", "known_error": "In our tests on 40 insulators, half of 110 measured Raman lines were met within 1.4%, and nine in ten within 7%; the line of largest area was the one that is measured strongest in 8 of 10 crystals (whose spectra we took from memory), and no efficiency was set against a measured one."}, "notes": ["Strongest means of largest area. Widths aren't calculated, and a narrow line may stand taller.", "Only a few kinds of bond are examined in naming a mode's motion, so it may also stretch others.", "Stability away from Γ wasn't calculated.", "The remaining notes are on the crystal's structure and ground state.", "r²SCAN+rVV10 puts Cu's and Ag's filled d levels too high, so such a compound's gap is typically 0.6 to 1.1 eV too narrow, and can close."], "caution": "Some of these results are doubtful; see the notes after them.", "structure": {"cell": {"a": 8.481, "b": 7.217, "c": 6.912}, "sites": [["Ag", "2a", 0, 0.1579, 0], ["Cd", "4b", 0.2466, 0.3252, 0.495], ["Ga", "2a", 0, 0.8228, 0.4997], ["Se", "2a", 0, 0.1367, 0.6183], ["Se", "2a", 0, 0.822, 0.1513], ["Se", "4b", 0.2369, 0.6744, 0.6128]], "relaxed_in": "r²SCAN+rVV10", "starting_structure": "a calculated one from the Open Quantum Materials Database"}, "values": {"lines_allowed_by_symmetry": 45, "strongest_line_cm-1": 152, "strongest_line_percent_of_area": 43, "strongest_line_efficiency_1e-9_per_cm_per_sr": 1600, "total_efficiency_1e-9_per_cm_per_sr": 3700, "lines": [{"frequency_cm-1": 27, "symmetry": "A2", "area_percent_of_strongest": null, "kinetic_energy_and_motion": "Ag 54%, Se 33%"}, {"frequency_cm-1": 30, "symmetry": "B1", "area_percent_of_strongest": null, "kinetic_energy_and_motion": "Ag 41%, Cd 31%, Se 28%"}, {"frequency_cm-1": 31, "symmetry": "A1", "area_percent_of_strongest": null, "kinetic_energy_and_motion": "Ag 38%, Se 33%, Cd 27%"}, {"frequency_cm-1": 31, "symmetry": "A2", "area_percent_of_strongest": null, "kinetic_energy_and_motion": "Cd 66%, Se 34%"}, {"frequency_cm-1": 42, "symmetry": "B2", "area_percent_of_strongest": null, "kinetic_energy_and_motion": "Ag 51%, Se 25%, Cd 23%"}, {"frequency_cm-1": 43, "symmetry": "A1", "area_percent_of_strongest": null, "kinetic_energy_and_motion": "Ag 40%, Cd 32%, Se 28%"}, {"frequency_cm-1": 50, "symmetry": "A2", "area_percent_of_strongest": "<1", "kinetic_energy_and_motion": "Cd 72%, Se 27%"}, {"frequency_cm-1": 51, "symmetry": "B1", "area_percent_of_strongest": "<1", "kinetic_energy_and_motion": "Cd 73%, Se 26%"}, {"frequency_cm-1": 51, "symmetry": "B2", "area_percent_of_strongest": 1, "kinetic_energy_and_motion": "Ag 57%, Se 28%"}, {"frequency_cm-1": 59, "symmetry": "A1", "area_percent_of_strongest": 9, "kinetic_energy_and_motion": "Ag 41%, Se 25%, Ga 21%"}, {"frequency_cm-1": 61, "symmetry": "A2", "area_percent_of_strongest": "<1", "kinetic_energy_and_motion": "Cd 58%, Se 27%"}, {"frequency_cm-1": 62, "symmetry": "B2", "area_percent_of_strongest": "<1", "kinetic_energy_and_motion": "Cd 45%, Se 33%, Ga 17%"}, {"frequency_cm-1": 68, "symmetry": "B1", "area_percent_of_strongest": "<1", "kinetic_energy_and_motion": "Cd 56%, Se 28%, Ga 17%"}, {"frequency_cm-1": 72, "symmetry": "A1", "area_percent_of_strongest": 3, "kinetic_energy_and_motion": "Cd 53%, Se 26%, Ga 19%"}, {"frequency_cm-1": 103, "symmetry": "B2", "area_percent_of_strongest": "<1", "kinetic_energy_and_motion": "Cd 53%, Ag 30%, Se 17%"}, {"frequency_cm-1": 107, "symmetry": "A2", "area_percent_of_strongest": 5, "kinetic_energy_and_motion": "Se 37%, Ag 30%, Ga 21%"}, {"frequency_cm-1": 118, "symmetry": "B1", "area_percent_of_strongest": 4, "kinetic_energy_and_motion": "Ag 39%, Cd 27%, Se 23%"}, {"frequency_cm-1": 122, "symmetry": "B2", "area_percent_of_strongest": "<1", "kinetic_energy_and_motion": "Se 47%, Cd 32%, Ga 21%"}, {"frequency_cm-1": 129, "symmetry": "A1", "area_percent_of_strongest": 15, "kinetic_energy_and_motion": "Cd 34%, Ag 28%, Se 24%"}, {"frequency_cm-1": 133, "symmetry": "B2", "area_percent_of_strongest": "<1", "kinetic_energy_and_motion": "Se 38%, Cd 21%, Ga 21%"}, {"frequency_cm-1": 135, "symmetry": "A1", "area_percent_of_strongest": 10, "kinetic_energy_and_motion": "Se 39%, Ag 23%, Cd 21%"}, {"frequency_cm-1": 150, "symmetry": "A2", "area_percent_of_strongest": 7, "kinetic_energy_and_motion": "Se 83%"}, {"frequency_cm-1": 152, "symmetry": "A1", "area_percent_of_strongest": 100, "kinetic_energy_and_motion": "Se 91%"}, {"frequency_cm-1": 157, "symmetry": "B2", "area_percent_of_strongest": 6, "kinetic_energy_and_motion": "Se 74%"}, {"frequency_cm-1": 160, "symmetry": "A1", "area_percent_of_strongest": 9, "kinetic_energy_and_motion": "Se 57%, Cd 37%"}, {"frequency_cm-1": 165, "symmetry": "B1", "area_percent_of_strongest": "<1", "kinetic_energy_and_motion": "Se 98%"}, {"frequency_cm-1": 171, "symmetry": "B2", "area_percent_of_strongest": "<1", "kinetic_energy_and_motion": "Se 65%, Cd 31%"}, {"frequency_cm-1": 172, "symmetry": "B1", "area_percent_of_strongest": "<1", "kinetic_energy_and_motion": "Se 67%, Cd 25%"}, {"frequency_cm-1": 172, "symmetry": "B2", "area_percent_of_strongest": "<1", "kinetic_energy_and_motion": "Se 69%, Cd 22%"}, {"frequency_cm-1": 173, "symmetry": "A2", "area_percent_of_strongest": "<1", "kinetic_energy_and_motion": "Se 68%, Cd 32%"}, {"frequency_cm-1": 176, "symmetry": "A1", "area_percent_of_strongest": 9, "kinetic_energy_and_motion": "Se 63%, Cd 24%"}, {"frequency_cm-1": 180, "symmetry": "B2", "area_percent_of_strongest": 1, "kinetic_energy_and_motion": "Se 78%, Cd 20%"}, {"frequency_cm-1": 185, "symmetry": "B1", "area_percent_of_strongest": 2, "kinetic_energy_and_motion": "Se 67%, Cd 30%"}, {"frequency_cm-1": 187, "symmetry": "A1", "area_percent_of_strongest": 5, "kinetic_energy_and_motion": "Se 72%, Cd 23%"}, {"frequency_cm-1": 188, "symmetry": "A2", "area_percent_of_strongest": 2, "kinetic_energy_and_motion": "Se 72%, Cd 28%"}, {"frequency_cm-1": 199, "symmetry": "B1", "area_percent_of_strongest": 7, "kinetic_energy_and_motion": "Se 74%, Cd 25%"}, {"frequency_cm-1": 200, "symmetry": "A1", "area_percent_of_strongest": 29, "kinetic_energy_and_motion": "Se 99%"}, {"frequency_cm-1": 202, "symmetry": "A2", "area_percent_of_strongest": "<1", "kinetic_energy_and_motion": "Se 77%, Cd 22%"}, {"frequency_cm-1": 207, "symmetry": "B2", "area_percent_of_strongest": "<1", "kinetic_energy_and_motion": "Se 90%"}, {"frequency_cm-1": 238, "symmetry": "A1", "area_percent_of_strongest": 2, "kinetic_energy_and_motion": "Ga 52%, Se 48%; stretches Ga–Se"}, {"frequency_cm-1": 244, "symmetry": "B1", "area_percent_of_strongest": "<1", "kinetic_energy_and_motion": "Ga 55%, Se 45%; stretches Ga–Se"}, {"frequency_cm-1": 244, "symmetry": "A1", "area_percent_of_strongest": "<1", "kinetic_energy_and_motion": "Se 50%, Ga 49%; stretches Ga–Se"}, {"frequency_cm-1": 244, "symmetry": "B2", "area_percent_of_strongest": "<1", "kinetic_energy_and_motion": "Ga 52%, Se 48%; stretches Ga–Se"}, {"frequency_cm-1": 249, "symmetry": "B2", "area_percent_of_strongest": "<1", "kinetic_energy_and_motion": "Ga 55%, Se 45%; stretches Ga–Se"}, {"frequency_cm-1": 249, "symmetry": "A2", "area_percent_of_strongest": "<1", "kinetic_energy_and_motion": "Ga 57%, Se 42%; stretches Ga–Se"}], "optical_modes_by_where_symmetry_allows_them": {"Raman": "10A2", "Raman and infrared": "13A1 + 9B1 + 13B2"}, "mean_electronic_permittivity": 6.86}, "ground_state": {"method": "r²SCAN+rVV10", "program": "dft", "energy_above_hull_meV_per_atom": 2, "magnetic_order": "none"}, "notes_on_the_results": {"notes": ["Its lines under 50 cm⁻¹ aren't counted among the strongest, in the shares or in the efficiencies. They lie close to the laser's own line, and their areas go nearly as the inverse square of an unsure frequency. As calculated, and in percent of the strongest line above 50 cm⁻¹, those areas are under 1 at 27, under 1 at 30, 6 at 31, 2 at 31, 3 at 42 and under 1 at 43 cm⁻¹.", "In the vibration at 152 cm⁻¹, with the largest move of an atom taken as 0.1 Å, the first-order changes of length include +0.02 Å for Ga–Se (2.41 Å long), −0.01 to +0.06 Å for Cd–Se (2.63 to 2.65 Å long, and changing most at 2.63) and −0.10 to −0.06 Å for Ag–Se (2.64 to 2.65 Å long).", "For the three strongest lines above 50 cm⁻¹, the sites with at least 15% of the kinetic energy are: Se3 (54%) and Se2 (23%) in the A1 line at 152 cm⁻¹; Se3 (48%), Se2 (29%) and Se1 (23%) in the A1 line at 200 cm⁻¹; Cd (34%), Ag (28%) and Se1 (19%) in the A1 line at 129 cm⁻¹. An element's sites are numbered in the structure's order.", "With a least direct gap of only 0.98 eV in r²SCAN+rVV10, the Raman strengths are rough, and in our test a gap of 1.2 eV gave ZnO the wrong strongest line. They grow fast as a gap narrows, so any error in the gap shows in them, and a laser of 2.33 eV that is near the real gap, or above it, gives other strengths, by resonance.", "Polar modes are given at their transverse frequencies, with only the Raman area that is scattered within about 15 cm⁻¹ of those. Their longitudinal and oblique waves scatter at other frequencies, up to 260 cm⁻¹, and are left out of the lines, the total and the shares."]}, "run_times": {"this_property": ["r²SCAN+rVV10 finite-difference Γ-point phonons with their ground state (16 atoms, 72 k-points): 8.9 min on 16 vCPUs (Intel Xeon).", "r²SCAN DFPT permittivity and Born charges with their ground state (16 atoms, 72 k-points, further k-points of its own for the field's response): 3.8 min on 16 vCPUs (Intel Xeon).", "r²SCAN DFPT Raman tensors and χ⁽²⁾ with their ground state (16 atoms, 48 k-points, 180-point k-mesh for the density and further k-points of its own for the field's response): 43 min on 16 vCPUs (Intel Xeon).", "Together these used 15 vCPU-hours."]}}